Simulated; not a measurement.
{"formula": "TaIrZn2", "space_group": "Pmmn", "property": "Mössbauer parameters", "of": {"nucleus": "193Ir"}, "method": {"name": "r²SCAN", "program": "dft", "known_error": "These runs use's own PAW data, which differ from the ground state's."}, "notes": ["Spin–orbit coupling is left out, which can move the gradients at and beside Ta and Ir. In our tests it moved some heavy elements' by next to nothing, and Bi's in Bi₂Se₃ by over half."], "structure": {"origin_choice": 2, "cell": {"a": 4.253, "b": 5.362, "c": 5.355}, "sites": [["Ta", "2a", 0.25, 0.25, 0.0717], ["Ir", "2b", 0.25, 0.75, 0.1987], ["Zn", "4e", 0.25, 0.5089, 0.6291]], "relaxed_in": "r²SCAN", "starting_structure": "a calculated one from the Alexandria database"}, "values": {"sites": {"Ir": {"isomer_shift_mm_per_s": 1.54, "quadrupole_splitting_mm_per_s": -3.27, "Vzz_1e21_V_per_m2": -20.9, "asymmetry": 0.32, "Vzz_axis": "along b"}}}, "ground_state": {"method": "r²SCAN", "program": "dft", "energy_above_hull_meV_per_atom": 54, "magnetic_order": "none"}, "notes_on_the_results": {"notes": ["The parameters are for atoms at rest. Velocities are for the γ ray of 73 keV. The splitting has the sign of eQVzz, for the ground level's tabulated quadrupole moment Q of +751 mb (Stone, IAEA, INDC(NDS)-0833, 2021).", "By Löwdin's projections in the DFT code, Ir's d orbitals hold 8.11 electrons, and dxy + dx²−y² − (dxz + dyz)/2 − dz² is 0.00, with z along the axis of Vzz. These counts move charge from anions to cations, so they compare only between sites with like neighbours, and to about 0.03 electron. A positive imbalance makes Vzz more positive, but uneven p orbitals, which aren't counted, often outweigh it.", "The isomer shift is against Ir metal, from the density at the nucleus by a straight line that is fitted to the measured shifts of 7 sites. So few sites make the known error itself unsure, and five of them are complex ions, which we calculated in salts of our own choice."]}, "run_times": {"this_property": ["r²SCAN single point with electric field gradients (8 atoms, 3,146 k-points): 6.8 min on 4 vCPUs (Intel Xeon).", "r²SCAN single point with electric field gradients on a coarser k-mesh as a check (8 atoms, 1,440 k-points): 40 s on 4 vCPUs (Intel Xeon).", "r²SCAN single point (8 atoms, 756 k-points): 31 s on 4 vCPUs (AMD EPYC).", "Together these used 32 vCPU-minutes."]}}